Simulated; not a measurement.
{"formula": "Ca2Pd3Ga4", "space_group": "Fmmm", "property": "Bader charges", "method": {"name": "r²SCAN, with Bader's analysis of the density", "program": "our DFT code", "known_error": "In our tests on over 100 crystals, our DFT code's and VASP's mean charges of an element differed by 0.01 e in the median, and by about 0.3 e at most, in perchlorates, where our DFT code's match a calculation with all the electrons."}, "notes": ["Sites are numbered by element in the order of the structure's list, and are given only where an element's atoms differ by 0.05 e or more.", "A Bader charge is not an oxidation state: in a salt it's usually smaller, and in an alloy it also counts how the atoms share the space.", "Our own script averages the atoms' charges, and gives any maximum of the density on a bond between two like atoms of a non-metal or metalloid to those atoms.", "Electrons between the atoms, as in an electride, count as an atom's unless the density has a maximum there."], "structure": {"cell": {"a": 5.539, "b": 9.655, "c": 12.751}, "sites": [["Ca", "8i", 0, 0, 0.3697], ["Pd", "4a", 0, 0, 0], ["Pd", "8e", 0.25, 0.25, 0], ["Ga", "16m", 0, 0.1771, 0.1606]], "relaxed_in": "r²SCAN", "starting_structure": "a calculated one from the Alexandria database"}, "values": {"mean_charges_e": {"Ca": 1.38, "Pd": -0.74, "Ga": -0.14}, "charges_of_unlike_sites_e": {"Pd1": -0.66, "Pd2": -0.78}, "mean_basin_volumes_Å3": {"Ca": 13.9, "Pd": 20.2, "Ga": 20.5}}, "ground_state": {"method": "r²SCAN", "program": "our DFT code", "energy_above_hull_meV_per_atom": 117, "magnetic_order": "none"}, "run_times": {"this_property": ["Our DFT code, r²SCAN single point with Bader charges (9 atoms, 500 k-points): 52 s on 4 vCPUs (Intel Xeon)."]}}